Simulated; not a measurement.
{"formula": "Ti5Zn3", "space_group": "P4/mmm", "property": "relaxed structure and formation energy", "method": {"name": "r²SCAN", "program": "dft", "known_error": "On alloys and other crystals with few anions or none in our tests, it missed measured formation enthalpies by 0.05 eV per atom and volumes by 1.5% on average. Its competing phases and elements may have used any of our builds. Put on one zero, their energies agreed within 0.13 meV per atom in nine of ten, but about one magnetic run in fifty ended in another state."}, "notes": ["A learned potential took the relaxation's first steps, and DFT finished it. No distortion of lower symmetry was looked for, except any that an order of spins or orbitals brings, so the crystal may be unstable against one.", "The hull is built from a list of measured and predicted phases of these elements, in the same method. Most of those were relaxed by a learned potential and then loosely by DFT, which in a few left the potential's cell as it was.", "In our tests the cohesive energies of 22 transition metals missed by 0.4 eV per atom on average, and a compound carries its elements' errors in proportion.", "The states at the Fermi level are averaged over about 0.1 eV.", "A label such as Ti1 counts that element's sites, in the structure's order.", "The formation energy is relative to ω-Ti (lower in r²SCAN than its usual form) and hcp Zn.", "Our list of phases has no other structure of this formula, so none was compared.", "r²SCAN can give a metal moments that are too large, or that the real one lacks, and can choose the wrong order."], "caution": "Some of these results are doubtful; see the notes after them.", "structure": {"cell": {"a": 2.984, "c": 14.297}, "sites": [["Ti", "1a", 0, 0, 0], ["Ti", "2g", 0, 0, 0.2472], ["Ti", "2h", 0.5, 0.5, 0.3765], ["Zn", "1b", 0, 0, 0.5], ["Zn", "2h", 0.5, 0.5, 0.1232]], "relaxed_in": "r²SCAN", "before_relaxation": {"source": "a calculated one from the Alexandria database", "space_group": "P4/mmm", "cell": {"a": 2.991, "c": 14.417}, "sites": [["Ti", "1a", 0, 0, 0], ["Ti", "2g", 0, 0, 0.2465], ["Ti", "2h", 0.5, 0.5, 0.3754], ["Zn", "1b", 0, 0, 0.5], ["Zn", "2h", 0.5, 0.5, 0.1218]]}}, "values": {"formation_energy_eV_per_atom": -0.198, "energy_above_hull_meV_per_atom": 3, "cohesive_energy_eV_per_atom": 3.68, "band_gap_eV": 0.0, "states_at_fermi_level_per_eV_per_atom": 0.74, "unenhanced_sommerfeld_coefficient_mJ_per_K2_per_mol_of_atoms": 1.73, "density_g_per_cm3": 5.68, "volume_Å3_per_atom": 15.92, "magnetic_order": "ferromagnetic", "kind_of_order_is_decided_in_this_method": false, "net_moment_μB_per_formula_unit": 0.68, "dimensions_of_bonding": 3, "is_polar": false, "nearest_neighbours_Å": {"Ti–Zn": 2.75}, "neighbours": {"Ti1": "8 Zn at 2.75 Å and 4 Ti at 2.98 Å [cuboctahedron]", "Ti2": "4 Zn at 2.76 Å and 8 Ti (4 at 2.81 and 4 at 2.98 Å) [cuboctahedron]", "Ti3": "4 Zn at 2.75 Å and 8 Ti (4 at 2.81 and 4 at 2.98 Å) [cuboctahedron]", "Zn1": "8 Ti at 2.75 Å and 4 Zn at 2.98 Å [cuboctahedron]", "Zn2": "8 Ti (4 at 2.75 and 4 at 2.76 Å) and 4 Zn at 2.98 Å [cuboctahedron]"}, "lowest_mixture_of_other_formulas": [{"formula": "Ti2Zn", "space_group": "I4/mmm", "share_of_atoms": 0.75, "formation_energy_eV_per_atom": -0.18, "structure_is_from": "the Materials Project"}, {"formula": "TiZn", "space_group": "P4/mmm", "share_of_atoms": 0.25, "formation_energy_eV_per_atom": -0.263, "structure_is_by_analogy": true}], "energy_above_that_mixture_meV_per_atom": 3}, "notes_on_the_results": {"notes": ["The relaxed crystal is itself among the listed phases, one from Alexandria.", "The magnetic order is undecided, since the lowest states are too close to rank with confidence."]}, "run_times": {"relaxation_and_ground_state": ["The learned potential PET-MAD, first guess at the structure, which DFT may not use (8 atoms): 13 s on 4 vCPUs (AMD EPYC).", "r²SCAN single point, 6 runs: from 9 s (8 atoms, 64 k-points, spin-polarised) to 42 s (8 atoms, 676 k-points, spin-polarised) on 4 vCPUs (AMD EPYC), summing to 2.2 min.", "r²SCAN single point, 7 runs (spin-polarised): from 10 s (16 atoms, 144 k-points, light settings) to 2.1 min (32 atoms, 256 k-points) on 16 vCPUs (AMD EPYC), summing to 4.4 min.", "r²SCAN relaxation, 2 runs (spin-polarised, 6 steps): 13 s (8 atoms, 324 k-points) and 81 s (32 atoms, 96 k-points) on 16 vCPUs (AMD EPYC).", "r²SCAN single point, 2 runs (16 atoms, 144 k-points, spin-polarised, light settings): 81 s to 1.8 min each on 4 vCPUs (AMD EPYC).", "r²SCAN single point with band energies (8 atoms, 1,024 k-points, bands at 175 k-points, spin-polarised): 35 s on 16 vCPUs (AMD EPYC).", "Together these used 2.1 vCPU-hours."]}}